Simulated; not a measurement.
{"formula": "NbS3", "space_group": "P-1", "property": "point defect", "of": {"defect": "As on S's site", "site": ["S", "2i", 0.0352, 0.133, 0.837]}, "method": {"name": "HSE06 supercell at one k-point, with the atoms held where r²SCAN+rVV10 left them after a search in PBEsol, and corrected for its size", "program": "VASP 6.6.1, with our DFT code for the band gap and the permittivities, and pydefect 0.10.1 for the correction", "known_error": "Only two deep acceptors' levels were checked, which were 0.06 and 0.13 eV deeper than measured."}, "notes": ["Only the nearest neighbours are listed, so longer bonds may be left out."], "caution": "Some of these results are doubtful; see the notes after them.", "structure": {"cell": {"a": 4.995, "b": 6.755, "c": 9.184, "alpha": 90.07, "beta": 97.19, "gamma": 90.02}, "sites": [["Nb", "2i", 0.2137, 0.0973, 0.3447], ["Nb", "2i", 0.2166, 0.6492, 0.3537], ["S", "2i", 0.0244, 0.6229, 0.8127], ["S", "2i", 0.0352, 0.133, 0.837], ["S", "2i", 0.26, 0.3661, 0.544], ["S", "2i", 0.2651, 0.8856, 0.5633], ["S", "2i", 0.3661, 0.8678, 0.1564], ["S", "2i", 0.3779, 0.3764, 0.1857]], "relaxed_in": "r²SCAN+rVV10", "starting_structure": "a calculated one from the Materials Project"}, "values": {"host_band_gap_eV": 1.09, "stable_charges": [1, 0, -1], "transition_levels": [{"charges": "+1/0", "above_valence_band_eV": 0.45, "below_conduction_band_eV": 0.64}, {"charges": "0/-1", "above_valence_band_eV": 0.94, "below_conduction_band_eV": 0.15}]}, "ground_state": {"method": "r²SCAN+rVV10", "program": "our DFT code", "energy_above_hull_meV_per_atom": 21, "magnetic_order": "none"}, "notes_on_the_results": {"notes": ["Charges from +1 to −1 were calculated, in a supercell of 64 atoms whose images lie 11.4 Å apart. There, at one mean-value k-point, away from Γ, VASP relaxed ten defect structures with PBEsol, and then, with r²SCAN+rVV10, the best at each charge that the defect held. A relaxation stops, often at its first step in the second functional, once it is predicted to gain under 4 meV more in the first or 8 meV in the second, and that gain is counted. One that runs out of steps may have up to 50 meV left. The size correction (after Kumagai and Oba) uses a static permittivity of 6.5 to 13.2 by axis. Of three sites it is on the one that is lowest at a charge of −1, by 0.01 and 0.78 eV in PBEsol. Its other charges were started only there, and on another site its levels may differ. Of the six sites that S has, only three were calculated.", "VASP then ran HSE06 on three of the defect's structures and on the perfect cell, with the atoms held. Those are the states that were stable in r²SCAN or might become so, and the hybrid hasn't tested any other charge. The valence-band top is the perfect cell's highest level, moved by r²SCAN's step from its k-point to the true top, and the gap of 1.1 eV is HSE06's by our DFT code.", "As the Fermi level rises through the gap, the defect's charge goes from +1 to 0, then −1. (+1/0) lies 0.45 eV above the valence-band top and 0.64 eV below the conduction-band bottom. (0/−1) lies 0.94 eV above the valence-band top and 0.15 eV below the conduction-band bottom.", "Counting from the valence-band top, the study from r²SCAN+rVV10's energies, in the same gap, has (+1/0) at 0.58 eV; (0/−1) at 0.98 eV.", "At a charge of −1, it has 1 S at 2.19 Å and 2 Nb at 2.64 Å, where S had 1 S at 2.01 Å and 2 Nb at 2.50 Å. At a charge of 0, with one unpaired electron and 78% of the atoms' spin on two Nb, it has 1 S at 2.20 Å and 2 Nb at 2.61 Å, where S had 1 S at 2.01 Å and 2 Nb at 2.50 Å. At a charge of +1, it has 1 S at 2.21 Å and 2 Nb at 2.61 to 2.64 Å, where S had 1 S at 2.01 Å and 2 Nb at 2.50 Å.", "At a charge of −1, HSE06 leaves a force of 0.7 eV/Å, net of any in the perfect cell, on an atom, so that state might gain up to some tenths of an eV by relaxing.", "The remaining notes are on the crystal's structure and ground state.", "The crystal lies 21 meV per atom above another structure of this formula, one from the Materials Project in space group P2_1/m.", "In r²SCAN+rVV10, a gap as narrow as this crystal's is often half the real one, or less."]}, "run_times": {"this_property": ["Our DFT code, r²SCAN single point, 2 runs (16 atoms): 10 s (36 k-points) and 17 s (128 k-points) on 4 vCPUs.", "Our DFT code, r²SCAN single point with band energies, 2 runs (16 atoms, 84 k-points): 8 s (bands at 76 k-points) and 23 s (bands at 230 k-points) on 16 vCPUs.", "Our DFT code, r²SCAN single point with band energies, 3 runs (16 atoms): from 12 s (84 k-points, bands at 30 k-points) to 19 s (84 k-points, bands at 15 k-points) on 4 vCPUs, summing to 49 s.", "Our DFT code, HSE06 single point with band energies (16 atoms, 64 k-points, bands at 5 k-points): 87 s on 32 vCPUs (AMD EPYC).", "Our DFT code, r²SCAN DFPT Γ-point phonons, permittivity and Born charges with their ground state (16 atoms, 128 k-points, further k-points of its own for the field's response): 3.3 min on 16 vCPUs (AMD EPYC).", "pydefect, finite-size charge corrections, 12 runs: 2 to 3 s each on 4 vCPUs, summing to 26 s.", "Its runs, timed or not, include those on the perfect crystal, and the semilocal search for the defect's structures."]}}